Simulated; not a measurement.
{"formula": "RhPd14Ga", "space_group": "Amm2", "property": "Bader charges", "method": {"name": "r²SCAN, with Bader's analysis of the density", "program": "our DFT code", "known_error": "In our tests on over 100 crystals, our DFT code's and VASP's mean charges of an element differed by 0.01 e in the median, and by about 0.3 e at most, in perchlorates, where our DFT code's match a calculation with all the electrons."}, "notes": ["Sites are numbered by element in the order of the structure's list, and are given only where an element's atoms differ by 0.05 e or more.", "A Bader charge is not an oxidation state: in a salt it's usually smaller, and in an alloy it also counts how the atoms share the space.", "Our own script averages the atoms' charges, and gives any maximum of the density on a bond between two like atoms of a non-metal or metalloid to those atoms.", "Electrons between the atoms, as in an electride, count as an atom's unless the density has a maximum there.", "The remaining notes are on the crystal's structure and ground state.", "r²SCAN can give a metal moments that are too large, or that the real one lacks, and can choose the wrong order."], "caution": "The crystal's structure or ground state is in some doubt; see the notes after the results.", "structure": {"cell": {"a": 9.025, "b": 5.505, "c": 9.557}, "sites": [["Rh", "2a", 0, 0, 0], ["Pd", "2b", 0.5, 0, 0.1667], ["Pd", "2b", 0.5, 0, 0.667], ["Pd", "4c", 0.2474, 0, 0.3356], ["Pd", "4c", 0.2497, 0, 0.8352], ["Pd", "4d", 0, 0.2489, 0.7533], ["Pd", "4e", 0.5, 0.2493, 0.4174], ["Pd", "8f", 0.2434, 0.2486, 0.5831], ["Ga", "2a", 0, 0, 0.5]], "relaxed_in": "r²SCAN", "starting_structure": "a calculated one from the Alexandria database"}, "values": {"mean_charges_e": {"Rh": 0.0, "Pd": -0.05, "Ga": 0.72}, "charges_of_unlike_sites_e": {"Pd1": -0.02, "Pd2": -0.04, "Pd3": -0.05, "Pd4": -0.02, "Pd5": -0.11, "Pd6": -0.02, "Pd7": -0.07}, "mean_basin_volumes_Å3": {"Rh": 15.1, "Pd": 15.0, "Ga": 11.7}}, "ground_state": {"method": "r²SCAN", "program": "our DFT code", "energy_above_hull_meV_per_atom": 41, "magnetic_order": "ferromagnetic"}, "notes_on_the_results": {"notes": ["The remaining notes are on the crystal's structure and ground state.", "The ground state leaves out spin–orbit coupling, which is strong on Rh, and can change or remove the moments, and with them the order and any gap."]}, "run_times": {"this_property": ["Our DFT code, r²SCAN single point with Bader charges (16 atoms, 1,008 k-points, spin-polarised): 4.9 min on 16 vCPUs (Intel Xeon)."]}}